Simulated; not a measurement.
{"formula": "GdFeO3", "space_group": "Pnma", "property": "the electronic and static permittivities, Born charges and optical vibrations at Γ", "method": {"name": "the dielectric response, starting from the crystal as relaxed in HSE06", "program": "our DFT code", "run_in": "HSE06", "as_run": ["Our DFT code calculated the response to a field and the vibrations at Γ by perturbation theory in HSE06, for the relaxed crystal, in its magnetic order and averaged over that order's domains. The force constants come from a coarser k-mesh than usual, on which soft polar vibrations come out too soft."], "by_quantity": ["birefringence: HSE06, of the electrons alone, at long wavelengths; in size", "refractive index: HSE06, of the electrons alone, at long wavelengths"], "in_general": "Perturbation theory gives the electronic permittivity and, except in most magnets, the Born charges. Where it can't take the ground state's functional, another stands in. Harmonic vibrations give the ions' part. Against measurements, r²SCAN's electronic permittivity was typically 5% off (HSE06's 2%), at worst 31% high or 66% low, and the top frequency 3%. Across 120 crystals, r²SCAN's static permittivity was typically 4% off below 20, and 21% above. Our DFT code gives the electrons' response and force constants. A repeat uses VASP. Our own scripts take slopes where runs give only forces or Berry phases, impose symmetry and sum rules, find the modes, and apply Gonze and Lee's formulas."}, "caution": "Some of these results are doubtful; see the notes after them.", "values": {"electronic_permittivity": 5.1, "static_permittivity": 27.4, "refractive_index": 2.259, "birefringence": 0.041, "lowest_optical_vibration_at_Γ_in_cm⁻¹": 83, "highest_vibration_at_Γ_without_the_longitudinal_shift_in_cm⁻¹": 665, "highest_vibration_at_Γ_with_the_longitudinal_shift_in_cm⁻¹": 665}, "structure": {"cell": {"a": 5.607, "b": 7.67, "c": 5.341}, "sites": [["Gd", "4c", 0.0635, 0.25, 0.4834], ["Fe", "4a", 0, 0, 0], ["O", "4c", 0.4653, 0.25, 0.6032], ["O", "8d", 0.199, 0.5538, 0.6976]], "relaxed_in": "HSE06", "starting_structure": "a measured one from the Crystallography Open Database"}, "notes_on_the_results": {"notes": ["Our DFT code calculated the response to a field and the vibrations at Γ by perturbation theory in HSE06, for the relaxed crystal, in its magnetic order and averaged over that order's domains. The force constants come from a coarser k-mesh than usual, on which soft polar vibrations come out too soft.", "Electronic permittivity ε∞, with the ions held: 5.19 along a, 5.00 along b and 5.12 along c, with a mean of 5.10. Well below the gap and above the vibrations, the mean gives a refractive index of 2.259, and the birefringence is 0.041.", "Born charges in e, as means over directions: Gd +3.95, Fe +4.04, O1 −2.67 (principal values −3.26, −2.77 and −1.98), O2 −2.66 (principal values −3.37, −2.39 and −2.20).", "Static permittivity, with the ions free and the cell held: 25.8 along a, 27.8 along b and 28.7 along c, with a mean of 27.4. Of the 22.3 that the ions add to the mean, 3.49 comes from the vibration at 243 cm⁻¹ (kinetic energy 64% Fe and 33% O), 2.92 from that at 155 cm⁻¹ (41% O, 34% Gd and 25% Fe) and 2.81 from that at 234 cm⁻¹ (52% O and 46% Fe). The lowest vibration that adds 0.1 or more is at 110 cm⁻¹ (80% Gd and 18% Fe), and adds 0.17. The polar vibrations' mean frequency, weighted by what each adds and taken over inverse squares, is 220 cm⁻¹.", "Optical vibrations at Γ, without the longitudinal shift, run from 83 to 665 cm⁻¹, and number 57. The lowest one's kinetic energy is 85% Gd, and the highest one's 100% O. With the field that a long polar wave brings, the polar vibrations reach 643 cm⁻¹ at most, so the highest frequency is still the 665 of one that isn't polar."]}, "run_times": {"this_calculation": ["Our DFT code, HSE06 DFPT Γ-point phonons with their ground state (20 atoms, 3×3×3 k-mesh, spin-polarised): 56 min on 32 vCPUs (AMD EPYC).", "Our DFT code, HSE06 single point (20 atoms, 24 k-points, spin-polarised): 2.9 min on 16 vCPUs (AMD EPYC).", "Our DFT code, HSE06 DFPT permittivity and Born charges with their ground state (20 atoms, 24 k-points, spin-polarised): 21 min on 32 vCPUs (Intel Xeon).", "Together these used 42 vCPU-hours."]}}